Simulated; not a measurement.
{"series": "HF splitting across Si–H in amorphous films", "what_changes": "the film", "about": "These values are gathered from the members' own records, and the series may have further members that aren't given here. A pair of members is compared in the methods that have both. The methods disagree on it if two put it in opposite orders, each by more than any stated margin, and it's otherwise too close to tell if one is within that margin. Signs are counted likewise. A percentage is null where the mean size is within the margin. Agreement between methods doesn't show that they're right.", "quantities": [{"quantity": "the lowest top over the free gas, in eV", "methods_and_checks": ["Plane-wave PAW DFT in VASP 6.6.1, at Γ, in periodic amorphous cells with no surface, which a learned potential quenched or annealed and DFT relaxed. The learned potential PET-MAD searched the bonds, and r²SCAN+rVV10 repeated a few. The other methods are single points at its structures. A molecule H–Y splits across a bond M–X, to give M–Y and X–H. It reacts, with no second one to help it, and energies have no zero-point term. A top is a path's highest saddle, and its barrier counts from the lowest minimum found before it, inside the film. A lowest value is among the few bonds that DFT repeated, and a typical one is a mean over about three near the potential's median. Energies over the free gas include the strain of making room in a cell of fixed volume, which a surface would spare, and which can outweigh the bonds' own energies in a dense film or for a large molecule. At a metal, Y usually ends among several cations, of which M is only one and needn't be the nearest, so a film's different bonds can give much the same products. In a silicate X may have no second Si, so that the reaction there cuts no bridge between two Si. These reactions missed our thin check against measurements: the lowest energies of reaction were about 1.1 eV (530%) too low, the measured ones lay between our lowest and typical ones, and one of three orders was wrong. In small molecules all four functionals put such tops about 0.2 eV (15%) under CCSD(T)'s, so their agreement doesn't bound the error. A typical value is also unsure by about 0.2 eV (11 to 27%), from the choice of bonds. In films with a metal, a harder search moved values by up to 0.4 eV (about half their size), and a large molecule's typical ones by far more."], "members": [{"member": "hydrogenated amorphous silicon carbide (SiC:H) with 42% H", "r²SCAN+rVV10": 0.76, "r²SCAN": 0.91, "rev-vdW-DF2": 0.77, "PBE0-D3(BJ)": 0.95}, {"member": "hydrogenated amorphous silicon carbonitride (SiCN:H) with 21% H", "note": "The path's stretches weren't all joined by saddles' own descents, so it may have a further hump.", "r²SCAN+rVV10": 0.26, "r²SCAN": 0.42, "rev-vdW-DF2": 0.34, "PBE0-D3(BJ)": 0.42}, {"member": "hydrogenated amorphous silicon carbonitride (SiCN:H) with 39% H", "r²SCAN+rVV10": 0.5, "r²SCAN": 0.66, "rev-vdW-DF2": 0.5, "PBE0-D3(BJ)": 0.75}, {"member": "hydrogenated amorphous silicon nitride (SiN:H) with 20% H", "r²SCAN+rVV10": 0.41, "r²SCAN": 0.57, "rev-vdW-DF2": 0.54, "PBE0-D3(BJ)": 0.57}, {"member": "hydrogenated amorphous silicon, with 10% H", "r²SCAN+rVV10": 0.91, "r²SCAN": 1.05, "rev-vdW-DF2": 0.94, "PBE0-D3(BJ)": 1.06}, {"member": "silicon-rich hydrogenated amorphous silicon nitride (SiN:H) with 13% H", "r²SCAN+rVV10": 0.48, "r²SCAN": 0.64, "rev-vdW-DF2": 0.54, "PBE0-D3(BJ)": 0.66}], "agreement": {"margin": 0.1, "all methods": {"on_each_member's_sign": {"agree": 6, "disagree": 0}, "on_each_pair's_order": {"agree": 12, "disagree": 0, "too_close_to_tell": 3}}, "r²SCAN against r²SCAN+rVV10": {"on_each_member's_sign": {"agree": 6, "disagree": 0}, "on_each_pair's_order": {"agree": 12, "disagree": 0, "too_close_to_tell": 3}, "mean_difference": 0.155, "mean_absolute_difference_as_percent_of_the_mean_size": 28.0, "mean_absolute_difference_in_changes_between_members_as_percent_of_their_mean_size": 3.0}, "rev-vdW-DF2 against r²SCAN+rVV10": {"on_each_member's_sign": {"agree": 6, "disagree": 0}, "on_each_pair's_order": {"agree": 12, "disagree": 0, "too_close_to_tell": 3}, "mean_difference": 0.0517, "mean_absolute_difference_as_percent_of_the_mean_size": 9.3, "mean_absolute_difference_in_changes_between_members_as_percent_of_their_mean_size": 20.6}, "PBE0-D3(BJ) against r²SCAN+rVV10": {"on_each_member's_sign": {"agree": 6, "disagree": 0}, "on_each_pair's_order": {"agree": 12, "disagree": 0, "too_close_to_tell": 3}, "mean_difference": 0.182, "mean_absolute_difference_as_percent_of_the_mean_size": 32.8, "mean_absolute_difference_in_changes_between_members_as_percent_of_their_mean_size": 14.1}}}, {"quantity": "the barrier at the bond with the lowest top, in eV", "methods_and_checks": ["Plane-wave PAW DFT in VASP 6.6.1, at Γ, in periodic amorphous cells with no surface, which a learned potential quenched or annealed and DFT relaxed. The learned potential PET-MAD searched the bonds, and r²SCAN+rVV10 repeated a few. The other methods are single points at its structures. A molecule H–Y splits across a bond M–X, to give M–Y and X–H. It reacts, with no second one to help it, and energies have no zero-point term. A top is a path's highest saddle, and its barrier counts from the lowest minimum found before it, inside the film. A lowest value is among the few bonds that DFT repeated, and a typical one is a mean over about three near the potential's median. Energies over the free gas include the strain of making room in a cell of fixed volume, which a surface would spare, and which can outweigh the bonds' own energies in a dense film or for a large molecule. At a metal, Y usually ends among several cations, of which M is only one and needn't be the nearest, so a film's different bonds can give much the same products. In a silicate X may have no second Si, so that the reaction there cuts no bridge between two Si. These reactions missed our thin check against measurements: the lowest energies of reaction were about 1.1 eV (530%) too low, the measured ones lay between our lowest and typical ones, and one of three orders was wrong. In small molecules all four functionals put such tops about 0.2 eV (15%) under CCSD(T)'s, so their agreement doesn't bound the error. A typical value is also unsure by about 0.2 eV (11 to 27%), from the choice of bonds. In films with a metal, a harder search moved values by up to 0.4 eV (about half their size), and a large molecule's typical ones by far more."], "members": [{"member": "hydrogenated amorphous silicon carbide (SiC:H) with 42% H", "r²SCAN+rVV10": 1.18, "r²SCAN": 1.19, "rev-vdW-DF2": 1.12, "PBE0-D3(BJ)": 1.28}, {"member": "hydrogenated amorphous silicon carbonitride (SiCN:H) with 21% H", "note": "The path's stretches weren't all joined by saddles' own descents, so it may have a further hump.", "r²SCAN+rVV10": 0.76, "r²SCAN": 0.75, "rev-vdW-DF2": 0.75, "PBE0-D3(BJ)": 0.82}, {"member": "hydrogenated amorphous silicon carbonitride (SiCN:H) with 39% H", "r²SCAN": 0.95, "rev-vdW-DF2": 0.87, "PBE0-D3(BJ)": 1.09}, {"member": "hydrogenated amorphous silicon nitride (SiN:H) with 20% H", "r²SCAN+rVV10": 1.27, "r²SCAN": 1.3, "rev-vdW-DF2": 1.37, "PBE0-D3(BJ)": 1.37}, {"member": "hydrogenated amorphous silicon, with 10% H", "r²SCAN+rVV10": 1.32, "r²SCAN": 1.32, "rev-vdW-DF2": 1.34, "PBE0-D3(BJ)": 1.39}, {"member": "silicon-rich hydrogenated amorphous silicon nitride (SiN:H) with 13% H", "r²SCAN+rVV10": 1.2, "r²SCAN": 1.22, "rev-vdW-DF2": 1.21, "PBE0-D3(BJ)": 1.31}]}, {"quantity": "the lowest energy of reaction, in eV", "methods_and_checks": ["Plane-wave PAW DFT in VASP 6.6.1, at Γ, in periodic amorphous cells with no surface, which a learned potential quenched or annealed and DFT relaxed. The learned potential PET-MAD searched the bonds, and r²SCAN+rVV10 repeated a few. The other methods are single points at its structures. A molecule H–Y splits across a bond M–X, to give M–Y and X–H. It reacts, with no second one to help it, and energies have no zero-point term. A top is a path's highest saddle, and its barrier counts from the lowest minimum found before it, inside the film. A lowest value is among the few bonds that DFT repeated, and a typical one is a mean over about three near the potential's median. Energies over the free gas include the strain of making room in a cell of fixed volume, which a surface would spare, and which can outweigh the bonds' own energies in a dense film or for a large molecule. At a metal, Y usually ends among several cations, of which M is only one and needn't be the nearest, so a film's different bonds can give much the same products. In a silicate X may have no second Si, so that the reaction there cuts no bridge between two Si. These reactions missed our thin check against measurements: the lowest energies of reaction were about 1.1 eV (530%) too low, the measured ones lay between our lowest and typical ones, and one of three orders was wrong. In small molecules all four functionals put such tops about 0.2 eV (15%) under CCSD(T)'s, so their agreement doesn't bound the error. A typical value is also unsure by about 0.2 eV (11 to 27%), from the choice of bonds. In films with a metal, a harder search moved values by up to 0.4 eV (about half their size), and a large molecule's typical ones by far more."], "members": [{"member": "hydrogenated amorphous silicon carbide (SiC:H) with 42% H", "r²SCAN+rVV10": -1.56, "r²SCAN": -1.52, "rev-vdW-DF2": -1.44, "PBE0-D3(BJ)": -1.34}, {"member": "hydrogenated amorphous silicon carbonitride (SiCN:H) with 21% H", "r²SCAN+rVV10": -1.64, "r²SCAN": -1.6, "rev-vdW-DF2": -1.5, "PBE0-D3(BJ)": -1.45}, {"member": "hydrogenated amorphous silicon carbonitride (SiCN:H) with 39% H", "r²SCAN+rVV10": -1.65, "r²SCAN": -1.6, "rev-vdW-DF2": -1.51, "PBE0-D3(BJ)": -1.43}, {"member": "hydrogenated amorphous silicon nitride (SiN:H) with 20% H", "r²SCAN+rVV10": -1.69, "r²SCAN": -1.64, "rev-vdW-DF2": -1.56, "PBE0-D3(BJ)": -1.48}, {"member": "hydrogenated amorphous silicon, with 10% H", "r²SCAN+rVV10": -1.16, "r²SCAN": -1.12, "rev-vdW-DF2": -1.1, "PBE0-D3(BJ)": -0.94}, {"member": "silicon-rich hydrogenated amorphous silicon nitride (SiN:H) with 13% H", "r²SCAN+rVV10": -1.63, "r²SCAN": -1.57, "rev-vdW-DF2": -1.49, "PBE0-D3(BJ)": -1.38}], "agreement": {"margin": 0.1, "all methods": {"on_each_member's_sign": {"agree": 6, "disagree": 0}, "on_each_pair's_order": {"agree": 6, "disagree": 0, "too_close_to_tell": 9}}, "r²SCAN against r²SCAN+rVV10": {"on_each_member's_sign": {"agree": 6, "disagree": 0}, "on_each_pair's_order": {"agree": 6, "disagree": 0, "too_close_to_tell": 9}, "mean_difference": 0.0467, "mean_absolute_difference_as_percent_of_the_mean_size": 3.0, "mean_absolute_difference_in_changes_between_members_as_percent_of_their_mean_size": 4.8}, "rev-vdW-DF2 against r²SCAN+rVV10": {"on_each_member's_sign": {"agree": 6, "disagree": 0}, "on_each_pair's_order": {"agree": 6, "disagree": 0, "too_close_to_tell": 9}, "mean_difference": 0.122, "mean_absolute_difference_as_percent_of_the_mean_size": 7.8, "mean_absolute_difference_in_changes_between_members_as_percent_of_their_mean_size": 16.0}, "PBE0-D3(BJ) against r²SCAN+rVV10": {"on_each_member's_sign": {"agree": 6, "disagree": 0}, "on_each_pair's_order": {"agree": 6, "disagree": 0, "too_close_to_tell": 9}, "mean_difference": 0.218, "mean_absolute_difference_as_percent_of_the_mean_size": 14.0, "mean_absolute_difference_in_changes_between_members_as_percent_of_their_mean_size": 11.3}}}, {"quantity": "a typical top over the free gas, in eV", "methods_and_checks": ["Plane-wave PAW DFT in VASP 6.6.1, at Γ, in periodic amorphous cells with no surface, which a learned potential quenched or annealed and DFT relaxed. The learned potential PET-MAD searched the bonds, and r²SCAN+rVV10 repeated a few. The other methods are single points at its structures. A molecule H–Y splits across a bond M–X, to give M–Y and X–H. It reacts, with no second one to help it, and energies have no zero-point term. A top is a path's highest saddle, and its barrier counts from the lowest minimum found before it, inside the film. A lowest value is among the few bonds that DFT repeated, and a typical one is a mean over about three near the potential's median. Energies over the free gas include the strain of making room in a cell of fixed volume, which a surface would spare, and which can outweigh the bonds' own energies in a dense film or for a large molecule. At a metal, Y usually ends among several cations, of which M is only one and needn't be the nearest, so a film's different bonds can give much the same products. In a silicate X may have no second Si, so that the reaction there cuts no bridge between two Si. These reactions missed our thin check against measurements: the lowest energies of reaction were about 1.1 eV (530%) too low, the measured ones lay between our lowest and typical ones, and one of three orders was wrong. In small molecules all four functionals put such tops about 0.2 eV (15%) under CCSD(T)'s, so their agreement doesn't bound the error. A typical value is also unsure by about 0.2 eV (11 to 27%), from the choice of bonds. In films with a metal, a harder search moved values by up to 0.4 eV (about half their size), and a large molecule's typical ones by far more."], "members": [{"member": "hydrogenated amorphous silicon carbide (SiC:H) with 42% H", "note": "It's over 3 bonds.", "r²SCAN+rVV10": 1.31, "r²SCAN": 1.48, "rev-vdW-DF2": 1.31, "PBE0-D3(BJ)": 1.47}, {"member": "hydrogenated amorphous silicon carbonitride (SiCN:H) with 21% H", "note": "It's over 3 bonds.", "r²SCAN+rVV10": 1.04, "r²SCAN": 1.2, "rev-vdW-DF2": 1.0, "PBE0-D3(BJ)": 1.23}, {"member": "hydrogenated amorphous silicon carbonitride (SiCN:H) with 39% H", "note": "It's over 3 bonds.", "r²SCAN+rVV10": 1.1, "r²SCAN": 1.25, "rev-vdW-DF2": 1.09, "PBE0-D3(BJ)": 1.29}, {"member": "hydrogenated amorphous silicon nitride (SiN:H) with 20% H", "note": "It's over 3 bonds.", "r²SCAN+rVV10": 1.25, "r²SCAN": 1.41, "rev-vdW-DF2": 1.24, "PBE0-D3(BJ)": 1.45}, {"member": "hydrogenated amorphous silicon, with 10% H", "note": "It's over 3 bonds.", "r²SCAN+rVV10": 1.26, "r²SCAN": 1.41, "rev-vdW-DF2": 1.21, "PBE0-D3(BJ)": 1.43}, {"member": "silicon-rich hydrogenated amorphous silicon nitride (SiN:H) with 13% H", "note": "It's over 3 bonds.", "r²SCAN+rVV10": 1.16, "r²SCAN": 1.34, "rev-vdW-DF2": 1.19, "PBE0-D3(BJ)": 1.34}], "agreement": {"margin": 0.1, "all methods": {"on_each_member's_sign": {"agree": 6, "disagree": 0}, "on_each_pair's_order": {"agree": 8, "disagree": 0, "too_close_to_tell": 7}}, "r²SCAN against r²SCAN+rVV10": {"on_each_member's_sign": {"agree": 6, "disagree": 0}, "on_each_pair's_order": {"agree": 8, "disagree": 0, "too_close_to_tell": 7}, "mean_difference": 0.162, "mean_absolute_difference_as_percent_of_the_mean_size": 13.6, "mean_absolute_difference_in_changes_between_members_as_percent_of_their_mean_size": 10.9}, "rev-vdW-DF2 against r²SCAN+rVV10": {"on_each_member's_sign": {"agree": 6, "disagree": 0}, "on_each_pair's_order": {"agree": 8, "disagree": 0, "too_close_to_tell": 7}, "mean_difference": -0.0133, "mean_absolute_difference_as_percent_of_the_mean_size": 2.0, "mean_absolute_difference_in_changes_between_members_as_percent_of_their_mean_size": 27.1}, "PBE0-D3(BJ) against r²SCAN+rVV10": {"on_each_member's_sign": {"agree": 6, "disagree": 0}, "on_each_pair's_order": {"agree": 8, "disagree": 0, "too_close_to_tell": 7}, "mean_difference": 0.182, "mean_absolute_difference_as_percent_of_the_mean_size": 15.3, "mean_absolute_difference_in_changes_between_members_as_percent_of_their_mean_size": 14.1}}}, {"quantity": "a typical barrier, in eV", "methods_and_checks": ["Plane-wave PAW DFT in VASP 6.6.1, at Γ, in periodic amorphous cells with no surface, which a learned potential quenched or annealed and DFT relaxed. The learned potential PET-MAD searched the bonds, and r²SCAN+rVV10 repeated a few. The other methods are single points at its structures. A molecule H–Y splits across a bond M–X, to give M–Y and X–H. It reacts, with no second one to help it, and energies have no zero-point term. A top is a path's highest saddle, and its barrier counts from the lowest minimum found before it, inside the film. A lowest value is among the few bonds that DFT repeated, and a typical one is a mean over about three near the potential's median. Energies over the free gas include the strain of making room in a cell of fixed volume, which a surface would spare, and which can outweigh the bonds' own energies in a dense film or for a large molecule. At a metal, Y usually ends among several cations, of which M is only one and needn't be the nearest, so a film's different bonds can give much the same products. In a silicate X may have no second Si, so that the reaction there cuts no bridge between two Si. These reactions missed our thin check against measurements: the lowest energies of reaction were about 1.1 eV (530%) too low, the measured ones lay between our lowest and typical ones, and one of three orders was wrong. In small molecules all four functionals put such tops about 0.2 eV (15%) under CCSD(T)'s, so their agreement doesn't bound the error. A typical value is also unsure by about 0.2 eV (11 to 27%), from the choice of bonds. In films with a metal, a harder search moved values by up to 0.4 eV (about half their size), and a large molecule's typical ones by far more."], "members": [{"member": "hydrogenated amorphous silicon carbide (SiC:H) with 42% H", "note": "It's over 3 bonds.", "r²SCAN+rVV10": 1.7, "r²SCAN": 1.72, "rev-vdW-DF2": 1.62, "PBE0-D3(BJ)": 1.77}, {"member": "hydrogenated amorphous silicon carbonitride (SiCN:H) with 21% H", "note": "It's over 3 bonds.", "r²SCAN+rVV10": 1.75, "r²SCAN": 1.75, "rev-vdW-DF2": 1.66, "PBE0-D3(BJ)": 1.86}, {"member": "hydrogenated amorphous silicon carbonitride (SiCN:H) with 39% H", "note": "It's over 3 bonds.", "r²SCAN+rVV10": 1.75, "r²SCAN": 1.75, "rev-vdW-DF2": 1.68, "PBE0-D3(BJ)": 1.83}, {"member": "hydrogenated amorphous silicon nitride (SiN:H) with 20% H", "note": "It's over 3 bonds.", "r²SCAN+rVV10": 1.81, "r²SCAN": 1.81, "rev-vdW-DF2": 1.68, "PBE0-D3(BJ)": 1.91}, {"member": "hydrogenated amorphous silicon, with 10% H", "note": "It's over 3 bonds.", "r²SCAN+rVV10": 1.39, "r²SCAN": 1.39, "rev-vdW-DF2": 1.29, "PBE0-D3(BJ)": 1.48}, {"member": "silicon-rich hydrogenated amorphous silicon nitride (SiN:H) with 13% H", "note": "It's over 3 bonds.", "r²SCAN+rVV10": 1.67, "r²SCAN": 1.68, "rev-vdW-DF2": 1.62, "PBE0-D3(BJ)": 1.76}], "agreement": {"margin": 0.1, "all methods": {"on_each_member's_sign": {"agree": 6, "disagree": 0}, "on_each_pair's_order": {"agree": 5, "disagree": 0, "too_close_to_tell": 10}}, "r²SCAN against r²SCAN+rVV10": {"on_each_member's_sign": {"agree": 6, "disagree": 0}, "on_each_pair's_order": {"agree": 6, "disagree": 0, "too_close_to_tell": 9}, "mean_difference": 0.005, "mean_absolute_difference_as_percent_of_the_mean_size": 0.3, "mean_absolute_difference_in_changes_between_members_as_percent_of_their_mean_size": 5.4}, "rev-vdW-DF2 against r²SCAN+rVV10": {"on_each_member's_sign": {"agree": 6, "disagree": 0}, "on_each_pair's_order": {"agree": 5, "disagree": 0, "too_close_to_tell": 10}, "mean_difference": -0.0867, "mean_absolute_difference_as_percent_of_the_mean_size": 5.2, "mean_absolute_difference_in_changes_between_members_as_percent_of_their_mean_size": 20.9}, "PBE0-D3(BJ) against r²SCAN+rVV10": {"on_each_member's_sign": {"agree": 6, "disagree": 0}, "on_each_pair's_order": {"agree": 7, "disagree": 0, "too_close_to_tell": 8}, "mean_difference": 0.09, "mean_absolute_difference_as_percent_of_the_mean_size": 5.4, "mean_absolute_difference_in_changes_between_members_as_percent_of_their_mean_size": 10.9}}}, {"quantity": "a typical energy of reaction, in eV", "methods_and_checks": ["Plane-wave PAW DFT in VASP 6.6.1, at Γ, in periodic amorphous cells with no surface, which a learned potential quenched or annealed and DFT relaxed. The learned potential PET-MAD searched the bonds, and r²SCAN+rVV10 repeated a few. The other methods are single points at its structures. A molecule H–Y splits across a bond M–X, to give M–Y and X–H. It reacts, with no second one to help it, and energies have no zero-point term. A top is a path's highest saddle, and its barrier counts from the lowest minimum found before it, inside the film. A lowest value is among the few bonds that DFT repeated, and a typical one is a mean over about three near the potential's median. Energies over the free gas include the strain of making room in a cell of fixed volume, which a surface would spare, and which can outweigh the bonds' own energies in a dense film or for a large molecule. At a metal, Y usually ends among several cations, of which M is only one and needn't be the nearest, so a film's different bonds can give much the same products. In a silicate X may have no second Si, so that the reaction there cuts no bridge between two Si. These reactions missed our thin check against measurements: the lowest energies of reaction were about 1.1 eV (530%) too low, the measured ones lay between our lowest and typical ones, and one of three orders was wrong. In small molecules all four functionals put such tops about 0.2 eV (15%) under CCSD(T)'s, so their agreement doesn't bound the error. A typical value is also unsure by about 0.2 eV (11 to 27%), from the choice of bonds. In films with a metal, a harder search moved values by up to 0.4 eV (about half their size), and a large molecule's typical ones by far more."], "members": [{"member": "hydrogenated amorphous silicon carbide (SiC:H) with 42% H", "note": "It's over 3 bonds.", "r²SCAN+rVV10": -1.36, "r²SCAN": -1.3, "rev-vdW-DF2": -1.23, "PBE0-D3(BJ)": -1.11}, {"member": "hydrogenated amorphous silicon carbonitride (SiCN:H) with 21% H", "note": "It's over 3 bonds.", "r²SCAN+rVV10": -1.53, "r²SCAN": -1.48, "rev-vdW-DF2": -1.41, "PBE0-D3(BJ)": -1.31}, {"member": "hydrogenated amorphous silicon carbonitride (SiCN:H) with 39% H", "note": "It's over 3 bonds.", "r²SCAN+rVV10": -1.54, "r²SCAN": -1.49, "rev-vdW-DF2": -1.41, "PBE0-D3(BJ)": -1.32}, {"member": "hydrogenated amorphous silicon nitride (SiN:H) with 20% H", "note": "It's over 3 bonds.", "r²SCAN+rVV10": -1.5, "r²SCAN": -1.45, "rev-vdW-DF2": -1.35, "PBE0-D3(BJ)": -1.27}, {"member": "hydrogenated amorphous silicon, with 10% H", "note": "It's over 3 bonds.", "r²SCAN+rVV10": -1.0, "r²SCAN": -0.96, "PBE0-D3(BJ)": -0.78}, {"member": "silicon-rich hydrogenated amorphous silicon nitride (SiN:H) with 13% H", "note": "It's over 3 bonds.", "r²SCAN+rVV10": -1.43, "r²SCAN": -1.37, "rev-vdW-DF2": -1.27, "PBE0-D3(BJ)": -1.21}]}]}